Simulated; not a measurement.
{"formula": "GdTa3O9", "space_group": "C2/m", "property": "orbital make-up of the electronic states", "method": {"name": "r²SCAN, with Löwdin's projections of the states", "program": "our DFT code", "known_error": "In our tests on 61 crystals, our DFT code and VASP agreed within 0.05 eV on a centre and 1 point on a share nine times in ten, but another choice of orbitals often changes a share by 10 to 60% of itself, and typically moves a centre by 0.1 eV, or by 0.3 for an early metal's d and 0.7 for a metal's p."}, "notes": ["Our DFT code projects the states on free atoms' orbitals, made orthogonal by Löwdin's method, and our own script averages over energy, so counts and shares are approximate.", "A shell's centre is the mean energy of the middle 80% of its filled states, over all its element's atoms, and its marks are the means around their 10% and 90% points. Its count includes its share of the bonds, so a formally empty shell has one too.", "What a shell has below the lowest energy that is counted, as in the 2s bands of N, O and F, is left out, so its count can be short.", "r²SCAN puts Gd's filled 4f states about 3 eV too high, and its empty ones too low.", "Energies are from the valence-band top, and states are counted down to −12 eV. A shell may have gaps between its marks, so its centre is a mean and needn't be a level. Weight in a distant band can pull a mark far out, and the centre too.", "The shares of the highest filled and the lowest empty state are means over any states that are degenerate with them. Those within 0.3 eV can differ, since a flatter band nearby can outweigh that state.", "The rest of the states lies in shells that aren't named, such as most elements' outer s, or in no orbital, as between the atoms. Most metals' empty p shells aren't projected on, so their neighbours' counts and shares take in part of that weight.", "The d shell of Gd is wide enough to take in part of the neighbours' states, so its weight in the filled states can be too high.", "These states are calculated without spin–orbit coupling, which would split Gd 4f and Ta 5d.", "The remaining notes are on the crystal's structure and ground state.", "The gap in r²SCAN is typically 20 to 30% too narrow, by our tests.", "r²SCAN can choose the wrong magnetic order, or give one to a crystal that really has none."], "caution": "The crystal's structure or ground state is in some doubt; see the notes after the results.", "values": {"filled_shells": {"Gd 5d": {"electrons_per_atom": 1.1, "centre_eV": -3.28, "lower_mark_eV": -5.3, "upper_mark_eV": -1.3}, "Gd 4f": {"electrons_per_atom": 7.1, "centre_eV": -2.89, "lower_mark_eV": -3.3, "upper_mark_eV": -2.4}, "Ta 5d": {"electrons_per_atom": 2.3, "centre_eV": -4.15, "lower_mark_eV": -5.7, "upper_mark_eV": -2.0}, "O 2p": {"electrons_per_atom": 4.9, "centre_eV": -2.74, "lower_mark_eV": -5.3, "upper_mark_eV": -0.8}}, "shares_within_0.3_eV_of_the_valence_band_top_percent": {"O 2p": 94, "Ta 5d": 3, "Gd 5d": 1, "Gd 4f": 1, "the rest": 2}, "shares_within_0.3_eV_of_the_conduction_band_bottom_percent": {"Ta 5d": 92, "O 2p": 6, "Gd 4f": 1, "Gd 5d": 1, "the rest": 1}, "shares_of_the_highest_filled_state_percent": {"O 2p": 96, "Ta 5d": 2, "Gd 4f": 1, "the rest": 2}, "shares_of_the_lowest_empty_state_percent": {"Ta 5d": 96, "O 2p": 2, "Gd 4f": 1, "the rest": 1}}, "structure": {"cell": {"a": 12.458, "b": 7.551, "c": 6.496, "beta": 94.52}, "sites": [["Gd", "4i", 0.2324, 0, 0.5532], ["Ta", "4e", 0.25, 0.25, 0], ["Ta", "8j", 0.034, 0.2478, 0.2634], ["O", "4i", 0.0417, 0, 0.211], ["O", "4i", 0.2274, 0, 0.9182], ["O", "4i", 0.4265, 0, 0.689], ["O", "8j", 0.0901, 0.214, 0.5697], ["O", "8j", 0.0917, 0.2895, 0.953], ["O", "8j", 0.2086, 0.2129, 0.2823]], "relaxed_in": "r²SCAN", "starting_structure": "a calculated one from the Alexandria database"}, "ground_state": {"method": "r²SCAN", "program": "our DFT code", "energy_above_hull_meV_per_atom": 14, "magnetic_order": "antiferromagnetic"}, "notes_on_the_results": {"notes": ["The remaining notes are on the crystal's structure and ground state.", "The crystal lies 14 meV per atom above another structure of this formula, one from the Materials Project in space group P2_1/m."]}, "run_times": {"this_property": ["Our DFT code, r²SCAN single point with density of states (26 atoms, 4×4×4 k-mesh, 9×9×9 k-mesh for the density of states, spin-polarised): 4.5 min on 16 vCPUs (AMD EPYC)."]}}